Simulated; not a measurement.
{"material": "GeBi₂Te₄ on PtS₂", "family": "stacked monolayers of unlike semiconductors", "design": {"first": "PtS2", "second": "GeBi2Te4"}, "what": "The band offsets of one monolayer on another. The barrier for an electron is the second sheet's conduction edge less the first's, and for a hole the first's valence edge less the second's. Where a sheet's two faces are of different elements, the one named last faces the other sheet. A polar sheet's free structure may be given either way up. No sheet's stability was tested. Structures are Cartesian, in Å.", "method": "The programs are VASP 6.6.1 (our patched build r9) and our DFT code, both without spin polarisation. Each free sheet is relaxed in r²SCAN+rVV10 in VASP, within its structure type, after a rough relaxation in PBEsol. Its band edges against the vacuum are from HSE06 in VASP, plus a shift by spin–orbit coupling. Its r²SCAN edges, which are given for comparison, are also VASP's, without the coupling. For PtS₂, the spin–orbit shift is from r²SCAN in VASP. For GeBi₂Te₄, the spin–orbit shift is the difference between HSE06's bands with and without the coupling, in our DFT code. That sheet's bands are then interpolated onto a finer k-mesh, with the help of r²SCAN's bands with the coupling, also from our DFT code. A slightly strained common cell gives the spacing, the binding and the dipole that joining makes, which is added to the offsets. The stack is relaxed in r²SCAN+rVV10 in VASP, with no dipole correction, and then in our DFT code, with a dipole correction, to forces of 0.03 eV/Å. Its binding and dipole are from single points in r²SCAN+rVV10 in our DFT code, with a dipole correction and without spin–orbit coupling. The common cell stands for a twisted or incommensurate stack, on which the spacing and binding depend. The sheets' mixing of states and screening of each other are left out, as are excitons, and an alloy is one ordered cell. The check against measurements used only VASP, with spin–orbit shifts from r²SCAN, so the steps in our DFT code are untested against measurement.", "check_against_measurements": {"summary": "No barrier for electrons was scored against a measurement in this family. Five between dichalcogenides of Mo, W or Pt were missed by 0.07 eV on average (Baranowski 2017, Li 2021, Catanzaro 2023, Zhao 2024, Zhang 2025). The one that was found for another sheet, from MoS₂ into BN, is converted from two measurements for holes that disagree (Xing 2020, Huberich 2026), and the calculation is 1.3 eV under their mean. The barrier for holes failed its check, mostly through doubtful measurements that it missed by up to 2.8 eV, as from WSe₂ into SnS₂ (Zribi 2019). It was 0.4 to 0.5 eV too small into BN from three dichalcogenides (Ulstrup 2019, Sushko 2020, Magorrian 2022), and 0.4 too large from MoSe₂ into PbI₂ (Xiao 2020). From WS₂ into GaS it is 0.97 eV, against 0.58 for stoichiometric GaS and 0.92 for a sulphur-poor film (Lu 2021). The least change below is a guess from those misses. No binding energy was checked.", "properties": {"barrier for electrons": {"bar": "unchecked", "least_change_taken_as_resolved": "0.6 eV"}}, "failed": {"barrier for holes": "an error in a change of 1.12 eV, against a bar of 0.35 and 1.07 for predicting no change, mostly through three doubtful measurements among nine"}}, "first": {"name": "PtS2", "formula": "PtS2", "structure_type": "octahedra, like CdI₂", "edges_against_the_facing_vacuum_eV": {"r2SCAN": {"valence": -6.638, "conduction": -4.574}, "HSE06": {"valence": -7.033, "conduction": -4.344}, "HSE06_with_spin_orbit_shift": {"valence": -6.944, "conduction": -4.323}}, "edges_in_this_cell's_zone": ["0.49 Å⁻¹ from Γ", "0.46 Å⁻¹ from Γ"], "gap_eV": 2.621, "least_direct_gap_eV": 2.742, "vacuum_rise_from_far_to_facing_side_eV": -0.0, "before_relaxing": {"symbols": ["S", "Pt", "S"], "cell": [[3.4463, 0.0, 0.0], [-1.72315, 2.984583, 0.0], [0.0, 0.0, 16.719636]], "positions": [[-0.0, 1.989722, 7.0], [0.0, 0.0, 8.359818], [1.72315, 0.994861, 9.719636]]}, "relaxed": {"symbols": ["S", "Pt", "S"], "cell": [[3.526141, 0.0, 0.0], [-1.76307, 3.053728, 0.0], [0.0, 0.0, 16.491463]], "positions": [[-0.0, 2.035818, 7.0], [-0.0, 0.0, 8.245732], [1.76307, 1.017909, 9.491463]]}}, "second": {"name": "GeBi2Te4", "formula": "GeBi2Te4", "structure_type": "seven planes, like GeBi₂Te₄", "edges_against_the_facing_vacuum_eV": {"r2SCAN": {"valence": -5.325, "conduction": -4.1}, "HSE06": {"valence": -5.469, "conduction": -4.064}, "HSE06_with_spin_orbit_shift": {"valence": -5.32, "conduction": -4.788}}, "edges_in_this_cell's_zone": ["0.39 Å⁻¹ from Γ", "Γ"], "gap_eV": 0.532, "least_direct_gap_eV": 0.641, "vacuum_rise_from_far_to_facing_side_eV": -0.0, "before_relaxing": {"symbols": ["Ge", "Te", "Te", "Bi", "Bi", "Te", "Te"], "cell": [[4.359044, 0.0, 0.0], [-2.179522, 3.775043, 0.0], [0.0, 0.0, 25.003277]], "positions": [[0.0, -0.0, 12.501639], [0.0, 2.516695, 10.839221], [2.179522, 1.258348, 14.164056], [2.179522, 1.258348, 8.738239], [0.0, 2.516695, 16.265038], [0.0, -0.0, 7.0], [0.0, -0.0, 18.003277]]}, "relaxed": {"symbols": ["Ge", "Te", "Te", "Bi", "Bi", "Te", "Te"], "cell": [[4.322099, 0.0, 0.0], [-2.161049, 3.743047, 0.0], [0.0, 0.0, 25.002492]], "positions": [[0.0, 0.0, 12.501247], [0.0, 2.495365, 10.846058], [2.161049, 1.247682, 14.156435], [2.161049, 1.247682, 8.742916], [-0.0, 2.495365, 16.259577], [0.0, 0.0, 7.000001], [0.0, 0.0, 18.002493]]}}, "alignment": "type I, with both carriers lowest in GeBi₂Te₄", "barriers_from_first_into_second_eV": {"electron": -0.666, "hole": -1.423}, "stack": {"principal_strains": [[0.01, 0.01], [-0.0097, -0.0097]], "spacing_A": 3.382, "rigid_binding_meV_per_A2": 14.82, "rise_of_second_sheet_by_the_dipole_eV": -0.201, "before_relaxing": {"symbols": ["S", "Pt", "S", "S", "Pt", "S", "S", "Pt", "S", "S", "Pt", "S", "S", "Pt", "S", "S", "Pt", "S", "S", "Pt", "S", "S", "Pt", "S", "S", "Pt", "S", "S", "Pt", "S", "S", "Pt", "S", "S", "Pt", "S", "S", "Pt", "S", "Ge", "Te", "Te", "Bi", "Bi", "Te", "Te", "Ge", "Te", "Te", "Bi", "Bi", "Te", "Te", "Ge", "Te", "Te", "Bi", "Bi", "Te", "Te", "Ge", "Te", "Te", "Bi", "Bi", "Te", "Te", "Ge", "Te", "Te", "Bi", "Bi", "Te", "Te", "Ge", "Te", "Te", "Bi", "Bi", "Te", "Te", "Ge", "Te", "Te", "Bi", "Bi", "Te", "Te", "Ge", "Te", "Te", "Bi", "Bi", "Te", "Te", "Ge", "Te", "Te", "Bi", "Bi", "Te", "Te"], "cell": [[12.84061, 0.0, 0.0], [6.420305, 11.120296, 0.0], [0.0, 0.0, 30.985955]], "positions": [[11.359, 8.83921, 7.0], [9.877392, 10.264889, 8.245732], [9.383522, 8.268939, 9.491463], [14.816088, 7.983803, 7.0], [13.334479, 9.409481, 8.245732], [12.84061, 7.413531, 9.491463], [5.432565, 7.128396, 7.0], [16.791566, 8.554074, 8.245732], [16.297697, 6.558124, 9.491463], [8.889652, 6.272988, 7.0], [7.408044, 7.698666, 8.245732], [6.914174, 5.702717, 9.491463], [12.34674, 5.417581, 7.0], [10.865131, 6.843259, 8.245732], [10.371262, 4.847309, 9.491463], [2.963217, 4.562173, 7.0], [14.322218, 5.987852, 8.245732], [13.828349, 3.991902, 9.491463], [6.420304, 3.706766, 7.0], [4.938696, 5.132444, 8.245732], [4.444827, 3.136494, 9.491463], [9.877392, 2.851359, 7.0], [8.395783, 4.277037, 8.245732], [7.901914, 2.281087, 9.491463], [13.334479, 1.995951, 7.0], [11.85287, 3.42163, 8.245732], [11.359001, 1.42568, 9.491463], [3.950957, 1.140544, 7.0], [2.469348, 2.566222, 8.245732], [1.975479, 0.570272, 9.491463], [7.408044, 0.285137, 7.0], [5.926435, 1.710815, 8.245732], [11.85287, 10.835161, 9.491463], [17.285435, 10.550025, 7.0], [9.383522, 0.855407, 8.245732], [15.309958, 9.979754, 9.491463], [7.901913, 9.694618, 7.0], [0.0, 0.0, 8.245732], [5.926435, 9.124346, 9.491463], [4.590203, 7.583531, 18.484709], [6.730305, 6.347942, 20.139898], [4.590203, 5.112355, 16.829521], [4.590203, 5.112355, 22.24304], [6.730305, 6.347942, 14.726379], [4.590203, 7.583531, 23.985955], [4.590203, 7.583531, 12.983463], [8.870406, 7.583531, 18.484709], [11.010508, 6.347942, 20.139898], [8.870406, 5.112355, 16.829521], [8.870406, 5.112355, 22.24304], [11.010508, 6.347942, 14.726379], [8.870406, 7.583531, 23.985955], [8.870406, 7.583531, 12.983463], [13.150609, 7.583531, 18.484709], [15.290711, 6.347942, 20.139898], [13.150609, 5.112355, 16.829521], [13.150609, 5.112355, 22.24304], [15.290711, 6.347942, 14.726379], [13.150609, 7.583531, 23.985955], [13.150609, 7.583531, 12.983463], [2.450102, 3.876765, 18.484709], [4.590204, 2.641177, 20.139898], [2.450102, 1.405589, 16.829521], [2.450102, 1.405589, 22.24304], [4.590204, 2.641177, 14.726379], [2.450102, 3.876765, 23.985955], [2.450102, 3.876765, 12.983463], [6.730305, 3.876765, 18.484709], [8.870407, 2.641177, 20.139898], [6.730305, 1.405589, 16.829521], [6.730305, 1.405589, 22.24304], [8.870407, 2.641177, 14.726379], [6.730305, 3.876765, 23.985955], [6.730305, 3.876765, 12.983463], [11.010508, 3.876765, 18.484709], [13.15061, 2.641177, 20.139898], [11.010508, 1.405589, 16.829521], [11.010508, 1.405589, 22.24304], [13.15061, 2.641177, 14.726379], [11.010508, 3.876765, 23.985955], [11.010508, 3.876765, 12.983463], [0.31, 0.17, 18.484709], [8.870407, 10.054708, 20.139898], [6.730305, 8.81912, 16.829521], [6.730305, 8.81912, 22.24304], [8.870407, 10.054708, 14.726379], [0.31, 0.17, 23.985955], [0.31, 0.17, 12.983463], [4.590203, 0.17, 18.484709], [13.15061, 10.054708, 20.139898], [11.010508, 8.81912, 16.829521], [11.010508, 8.81912, 22.24304], [13.15061, 10.054708, 14.726379], [4.590203, 0.17, 23.985955], [4.590203, 0.17, 12.983463], [8.870406, 0.17, 18.484709], [17.430813, 10.054708, 20.139898], [15.290711, 8.81912, 16.829521], [15.290711, 8.81912, 22.24304], [17.430813, 10.054708, 14.726379], [8.870406, 0.17, 23.985955], [8.870406, 0.17, 12.983463]]}, "relaxed": {"symbols": ["S", "Pt", "S", "S", "Pt", "S", "S", "Pt", "S", "S", "Pt", "S", "S", "Pt", "S", "S", "Pt", "S", "S", "Pt", "S", "S", "Pt", "S", "S", "Pt", "S", "S", "Pt", "S", "S", "Pt", "S", "S", "Pt", "S", "S", "Pt", "S", "Ge", "Te", "Te", "Bi", "Bi", "Te", "Te", "Ge", "Te", "Te", "Bi", "Bi", "Te", "Te", "Ge", "Te", "Te", "Bi", "Bi", "Te", "Te", "Ge", "Te", "Te", "Bi", "Bi", "Te", "Te", "Ge", "Te", "Te", "Bi", "Bi", "Te", "Te", "Ge", "Te", "Te", "Bi", "Bi", "Te", "Te", "Ge", "Te", "Te", "Bi", "Bi", "Te", "Te", "Ge", "Te", "Te", "Bi", "Bi", "Te", "Te", "Ge", "Te", "Te", "Bi", "Bi", "Te", "Te"], "cell": [[12.84061, 0.0, 0.0], [6.420305, 11.120296, 0.0], [0.0, 0.0, 30.956205]], "positions": [[11.41797, 8.874213, 6.980555], [9.946937, 10.289741, 8.243719], [9.472938, 8.297063, 9.452606], [14.905445, 7.992748, 7.005109], [13.403241, 9.426019, 8.213024], [12.892018, 7.431747, 9.412711], [5.498771, 7.135097, 7.060737], [16.856447, 8.565481, 8.273054], [16.332517, 6.57025, 9.493243], [8.921408, 6.284614, 7.025246], [7.46988, 7.720421, 8.274763], [6.9817, 5.736267, 9.519808], [12.40582, 5.414504, 6.998548], [10.923874, 6.865606, 8.204606], [10.43742, 4.899325, 9.469105], [3.044304, 4.564837, 7.050178], [14.383443, 5.999695, 8.232134], [13.872927, 4.023254, 9.48718], [6.478497, 3.72906, 7.069822], [5.001231, 5.147506, 8.297861], [4.50858, 3.145876, 9.526938], [9.926277, 2.865419, 7.054874], [8.453365, 4.30017, 8.283343], [7.972635, 2.297902, 9.519305], [13.398708, 2.009787, 7.060536], [11.909546, 3.441828, 8.266405], [11.419365, 1.451847, 9.521638], [4.019824, 1.183423, 7.047725], [2.5347, 2.584887, 8.288918], [2.054896, 0.581567, 9.510349], [7.483174, 0.326848, 7.03281], [5.995208, 1.73194, 8.283292], [11.93637, 10.828167, 9.460683], [17.357443, 10.569324, 7.061318], [9.447262, 0.873494, 8.285147], [15.359858, 9.975921, 9.479502], [7.953042, 9.723872, 7.045045], [0.064731, 0.019967, 8.294976], [5.990125, 9.141282, 9.518508], [4.554571, 7.571106, 18.419448], [6.689318, 6.33937, 20.0863], [4.549917, 5.09586, 16.768196], [4.549145, 5.100537, 22.20835], [6.687138, 6.32813, 14.631572], [4.549965, 7.572102, 23.961468], [4.560772, 7.582022, 12.86362], [8.826166, 7.564335, 18.418004], [10.970342, 6.337493, 20.082735], [8.827835, 5.104275, 16.757343], [8.832773, 5.102125, 22.204857], [10.969692, 6.325089, 14.650741], [8.830742, 7.574319, 23.959647], [8.816617, 7.545531, 12.884463], [13.114652, 7.573715, 18.416323], [15.24835, 6.334557, 20.084137], [13.117555, 5.095628, 16.747293], [13.111278, 5.099754, 22.201276], [15.266606, 6.339685, 14.642692], [13.110443, 7.570692, 23.957609], [13.120893, 7.578788, 12.91146], [2.416949, 3.866683, 18.41975], [4.551466, 2.627063, 20.086625], [2.416366, 1.386213, 16.750633], [2.409776, 1.390346, 22.20409], [4.551391, 2.634223, 14.631192], [2.408549, 3.863723, 23.961296], [2.434459, 3.870611, 12.865248], [6.687549, 3.863646, 18.422404], [8.833947, 2.630477, 20.085654], [6.69602, 1.402187, 16.759326], [6.692614, 1.393676, 22.20528], [8.828775, 2.62867, 14.625906], [6.691192, 3.865544, 23.961694], [6.68719, 3.861398, 12.853159], [10.973489, 3.860459, 18.418125], [13.110214, 2.627193, 20.083424], [10.975256, 1.399271, 16.74338], [10.972558, 1.394337, 22.202877], [13.119944, 2.626169, 14.619809], [10.969831, 3.864992, 23.961037], [10.986473, 3.846971, 12.873027], [0.269046, 0.157471, 18.416833], [8.830648, 10.04377, 20.083062], [6.680299, 8.804777, 16.747788], [6.688653, 8.808526, 22.20388], [8.820135, 10.041739, 14.630983], [0.270005, 0.158618, 23.963297], [0.267424, 0.155252, 12.852043], [4.54452, 0.162675, 18.418923], [13.113497, 10.042085, 20.083039], [10.968877, 8.806313, 16.743868], [10.970709, 8.807048, 22.199085], [13.108263, 10.053679, 14.648954], [4.552045, 0.15786, 23.959931], [4.527752, 0.166602, 12.88008], [8.829097, 0.164027, 18.418583], [17.391119, 10.044166, 20.083191], [15.24967, 8.812147, 16.747219], [15.249788, 8.809299, 22.201582], [17.394442, 10.050766, 14.61653], [8.832615, 0.156813, 23.961546], [8.822777, 0.180087, 12.867514]]}}, "run_times": ["HSE06 bands of a free sheet in our DFT code, on 12×12 k-points (7 atoms): 44 s on 16 vCPUs (Intel Xeon).", "HSE06 bands of a free sheet with spin–orbit coupling in our DFT code, on 12×12 k-points (7 atoms): 2,138 s on 16 vCPUs (Intel Xeon).", "r²SCAN bands of a free sheet with spin–orbit coupling in our DFT code, on 24×24 k-points (7 atoms): 29 s on 16 vCPUs (Intel Xeon).", "relaxation in r²SCAN+rVV10, in our DFT code (102 atoms): 146 s on 16 vCPUs (AMD EPYC).", "single point in r²SCAN+rVV10, in our DFT code, 3 runs (39 to 102 atoms): 54 to 86 s each on 16 vCPUs (AMD EPYC, Intel Xeon)."]}